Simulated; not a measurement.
{"formula": "Sm3Ru2Ge2", "space_group": "Pbcm", "property": "plasma frequency and Fermi velocity", "method": {"name": "r²SCAN", "program": "Our DFT code and BoltzTraP2 26.3.1", "known_error": "In our tests on 28 metals, its plasma frequencies missed the measured ones by 13% in the median and were mostly too high, most of all in the magnets Fe and FeSn, at 1.7 and 2.6 times the measured."}, "notes": ["BoltzTraP2 interpolated the bands from 7990 irreducible k-points. The sums over the Fermi surface are at 300 K, without spin–orbit coupling. The plasma frequency is Drude's, unscreened. All electrons are taken to have one mean free path λ, which isn't calculated. Correlations that make electrons heavier are left out.", "The remaining notes are on the crystal's structure and ground state.", "Sm is calculated as trivalent, with its 4f electrons held in the core, so their moment and levels are left out. Its PAW file is pslibrary's, regenerated with an added f projector that was set by agreement with VASP."], "structure": {"cell": {"a": 5.63, "b": 7.841, "c": 13.621}, "sites": [["Sm", "4d", 0.1278, 0.2342, 0.25], ["Sm", "8e", 0.3488, 0.5964, 0.0988], ["Ru", "8e", 0.1473, 0.5307, 0.5902], ["Ge", "4c", 0.1178, 0.25, 0], ["Ge", "4d", 0.366, 0.8864, 0.25]], "relaxed_in": "r²SCAN", "starting_structure": "a measured one from the Crystallography Open Database"}, "values": {"plasma_frequency_eV": 1.9, "rms_fermi_velocity_1e5_m_per_s": 2.99, "resistivity_times_mean_free_path_1e-16_ohm_m2": 43.9, "lowest_plasma_frequency_eV": 1.26, "highest_plasma_frequency_eV": 2.69, "resistivity_times_mean_free_path_along_best_axis_1e-16_ohm_m2": 24.0, "resistivity_times_mean_free_path_along_worst_axis_1e-16_ohm_m2": 79.3}, "ground_state": {"method": "r²SCAN", "program": "our DFT code", "energy_above_hull_meV_per_atom": 7, "magnetic_order_without_4f_moments": "none"}, "notes_on_the_results": {"notes": ["The plasma frequency is 2.69 eV along b, 1.41 along c and 1.26 along a, with a root mean square of 1.90. On their own k-mesh, these sums have 0.33 states per eV and atom at the Fermi level.", "The resistivity times λ is 24.0 × 10⁻¹⁶ Ω m² along b, 71.2 along c and 79.3 along a, with a harmonic mean of 43.9."]}, "run_times": {"this_property": ["Our DFT code, r²SCAN single point with band energies, 30 runs (28 atoms, 105 k-points): from 26 s (bands at 30 k-points) to 3.0 min (bands at 320 k-points) on 16 vCPUs (AMD EPYC), summing to 66 min.", "BoltzTraP2, band interpolation and Boltzmann transport, 6 runs (28 atoms): from 2 s (12 bands, 30 irreducible k-points) to 80 s (12 bands, 2,975 irreducible k-points) on 4 vCPUs (AMD EPYC), summing to 1.7 min.", "BoltzTraP2, band interpolation and Boltzmann transport (28 atoms, 12 bands, 7,990 irreducible k-points): 4.0 min on 32 vCPUs (AMD EPYC).", "Together these used 20 vCPU-hours."]}}